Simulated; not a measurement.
{"formula": "Sc6MgPd5", "space_group": "Immm", "property": "relaxed structure and formation energy", "method": {"name": "r²SCAN", "program": "dft", "known_error": "On alloys and other crystals with few anions or none in our tests, it missed measured formation enthalpies by 0.05 eV per atom and volumes by 1.5% on average. Its competing phases and elements may have used any of our builds. Put on one zero, their energies agreed within 0.13 meV per atom in nine of ten, but about one magnetic run in fifty ended in another state."}, "notes": ["A learned potential took the relaxation's first steps, and DFT finished it. No distortion of lower symmetry was looked for, except any that an order of spins or orbitals brings, so the crystal may be unstable against one.", "The hull is built from a list of measured and predicted phases of these elements, in the same method. Most of those were relaxed by a learned potential and then loosely by DFT, which in a few left the potential's cell as it was.", "In our tests the cohesive energies of 22 transition metals missed by 0.4 eV per atom on average, and a compound carries its elements' errors in proportion.", "The states at the Fermi level are averaged over about 0.1 eV.", "A label such as Sc1 counts that element's sites, in the structure's order.", "The formation energy is relative to hcp Sc (ferromagnetic in r²SCAN, unlike the real metal; the moments lower that metal by about 40 meV per Sc atom), hcp Mg and fcc Pd (ferromagnetic in r²SCAN, unlike the real metal; the moments lower that metal by about 10 meV per Pd atom).", "Our list of phases has no other structure of this formula, so none was compared."], "values": {"formation_energy_eV_per_atom": -0.752, "energy_above_hull_meV_per_atom": 23, "cohesive_energy_eV_per_atom": 4.62, "band_gap_eV": 0.0, "states_at_fermi_level_per_eV_per_atom": 0.68, "unenhanced_sommerfeld_coefficient_mJ_per_K2_per_mol_of_atoms": 1.61, "density_g_per_cm3": 6.19, "volume_Å3_per_atom": 18.47, "magnetic_order": "none", "dimensions_of_bonding": 3, "is_polar": false, "nearest_neighbours_Å": {"Sc–Pd": 2.79, "Sc–Mg": 2.94}, "neighbours": {"Sc1": "6 Pd (2 at 2.81, 2 at 2.82 and 2 at 2.90 Å), 2 Mg at 2.94 Å and 6 Sc (1 at 3.15, 4 at 3.37 and 1 at 3.56 Å)", "Sc2": "7 Pd at 2.79 to 2.94 Å, 1 Mg at 2.97 Å and 6 Sc at 3.22 to 3.46 Å", "Mg": "8 Sc (4 at 2.94 and 4 at 2.97 Å) and 6 Pd (4 at 3.20 and 2 at 3.36 Å)", "Pd1": "8 Sc (4 at 2.82 and 4 at 2.91 Å), 2 Mg at 3.36 Å and 4 Pd at 3.38 Å", "Pd2": "8 Sc (2 at 2.81, 4 at 2.92 and 2 at 2.94 Å) and 2 Mg at 3.20 Å", "Pd3": "8 Sc (2 at 2.79, 4 at 2.85 and 2 at 2.90 Å) and 6 Pd (2 at 3.37, 2 at 3.38 and 2 at 3.39 Å)"}, "lowest_mixture_of_other_formulas": [{"formula": "Sc2MgPd2", "space_group": "P4/mbm", "share_of_atoms": 0.417, "formation_energy_eV_per_atom": -0.738, "structure_is_from": "OQMD"}, {"formula": "ScPd", "space_group": "Pm-3m", "share_of_atoms": 0.333, "formation_energy_eV_per_atom": -0.908, "structure_is_from": "the Materials Project"}, {"formula": "Sc2Pd", "space_group": "Fd-3m", "share_of_atoms": 0.25, "formation_energy_eV_per_atom": -0.662, "structure_is_from": "the Materials Project"}], "energy_above_that_mixture_meV_per_atom": 23}, "structure": {"cell": {"a": 4.69, "b": 6.71, "c": 14.088}, "sites": [["Sc", "4g", 0, 0.2653, 0], ["Sc", "8l", 0, 0.2424, 0.3283], ["Mg", "2b", 0, 0.5, 0.5], ["Pd", "2c", 0.5, 0.5, 0], ["Pd", "4i", 0, 0, 0.1541], ["Pd", "4j", 0.5, 0, 0.3274]], "relaxed_in": "r²SCAN", "before_relaxation": {"source": "a calculated one from the Alexandria database", "space_group": "Immm", "cell": {"a": 4.717, "b": 6.715, "c": 14.188}, "sites": [["Sc", "4g", 0, 0.2651, 0], ["Sc", "8l", 0, 0.2426, 0.3287], ["Mg", "2b", 0, 0.5, 0.5], ["Pd", "2c", 0.5, 0.5, 0], ["Pd", "4i", 0, 0, 0.154], ["Pd", "4j", 0.5, 0, 0.328]]}}, "notes_on_the_results": {"notes": ["No lower state came from starting with parallel or opposed spins."]}, "run_times": {"relaxation_and_ground_state": ["The learned potential PET-MAD, first guess at the structure, which DFT may not use (12 atoms): 8 s on 4 vCPUs (AMD EPYC).", "r²SCAN single point, 8 runs (12 atoms): from 6 s (144 k-points, light settings) to 27 s (144 k-points, spin-polarised, light settings) on 4 vCPUs (AMD EPYC), summing to 2.6 min.", "r²SCAN single point, 3 runs: from 11 s (12 atoms, 432 k-points) to 19 s (24 atoms, 72 k-points, spin-polarised, light settings) on 16 vCPUs (AMD EPYC), summing to 43 s.", "r²SCAN relaxation, 2 runs (12 atoms): 15 s (200 k-points, 5 steps) and 19 s (432 k-points, 4 steps) on 16 vCPUs (AMD EPYC).", "r²SCAN single point with band energies (12 atoms, 192 k-points, bands at 175 k-points): 16 s on 16 vCPUs (AMD EPYC).", "Together these used 36 vCPU-minutes."]}}